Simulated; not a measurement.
{"series": "The ions of Ru(allyl)Cl(CO)ₙ, in the gas", "what_changes": "the number of CO ligands, n", "about": "These values are gathered from the members' own records, and the series may have further members that aren't given here. A pair of members is compared in the methods that have both. The methods disagree on it if two put it in opposite orders, each by more than any stated margin, and it's otherwise too close to tell if one is within that margin. Signs are counted likewise. A percentage is null where the mean size is within the margin. Agreement between methods doesn't show that they're right.", "quantities": [{"quantity": "the vertical ionisation energy, in eV", "methods_and_checks": ["Single points in PySCF, in a triple-zeta basis with diffuse functions (quadruple zeta for CCSD(T)), on ωB97X-D3(BJ) structures, with a shared spin–orbit shift and, unless the value is vertical, zero-point energy. A member may never have been made. The check that follows covers only the members that are marked as within it. On 24 measured vertical ionisation energies of transition metals' compounds (d⁰ and d¹⁰ halides and oxides, metallocenes and two carbonyls), ωB97M-V is off by a mean of 0.22 eV (2.3%), which passes the limit of 5% that was set beforehand, as do its trends."], "members": [{"member": "Ru(allyl)Cl(CO)", "ωB97M-V": 8.52, "PBE0-D3(BJ)": 8.46, "r²SCAN-D4": 8.43, "B2GP-PLYP-D3(BJ)": 8.69, "CCSD(T)": 8.68}, {"member": "Ru(allyl)Cl(CO)2", "ωB97M-V": 8.85, "PBE0-D3(BJ)": 8.77, "r²SCAN-D4": 8.71, "B2GP-PLYP-D3(BJ)": 9.0}, {"member": "Ru(allyl)Cl(CO)3", "ωB97M-V": 9.23, "PBE0-D3(BJ)": 9.11, "r²SCAN-D4": 9.07, "B2GP-PLYP-D3(BJ)": 9.26}], "agreement": {"margin": 0.05, "all methods": {"on_each_member's_sign": {"agree": 3, "disagree": 0}, "on_each_pair's_order": {"agree": 3, "disagree": 0}}, "PBE0-D3(BJ) against ωB97M-V": {"on_each_member's_sign": {"agree": 3, "disagree": 0}, "on_each_pair's_order": {"agree": 3, "disagree": 0}, "mean_difference": -0.0867, "mean_absolute_difference_as_percent_of_the_mean_size": 1.0, "mean_absolute_difference_in_changes_between_members_as_percent_of_their_mean_size": 8.5}, "r²SCAN-D4 against ωB97M-V": {"on_each_member's_sign": {"agree": 3, "disagree": 0}, "on_each_pair's_order": {"agree": 3, "disagree": 0}, "mean_difference": -0.13, "mean_absolute_difference_as_percent_of_the_mean_size": 1.5, "mean_absolute_difference_in_changes_between_members_as_percent_of_their_mean_size": 9.9}, "B2GP-PLYP-D3(BJ) against ωB97M-V": {"on_each_member's_sign": {"agree": 3, "disagree": 0}, "on_each_pair's_order": {"agree": 3, "disagree": 0}, "mean_difference": 0.117, "mean_absolute_difference_as_percent_of_the_mean_size": 1.3, "mean_absolute_difference_in_changes_between_members_as_percent_of_their_mean_size": 19.7}}}, {"quantity": "the adiabatic ionisation energy, in eV", "methods_and_checks": ["Single points in PySCF, in a triple-zeta basis with diffuse functions (quadruple zeta for CCSD(T)), on ωB97X-D3(BJ) structures, with a shared spin–orbit shift and, unless the value is vertical, zero-point energy. A member may never have been made. Each ion has the lowest form that any start reached. Other isomers weren't searched for, and may lie lower. The check that follows covers only the members that are marked as within it. On 23 measured adiabatic ionisation energies of transition metals' compounds (small oxides, carbonyls, Cp compounds and three monofluorides), ωB97M-V is off by a mean of 0.22 eV (2.9%), which passes the limit of 5% that was set beforehand, as do its trends."], "members": [{"member": "Ru(allyl)Cl(CO)", "ωB97M-V": 8.19, "PBE0-D3(BJ)": 8.21, "r²SCAN-D4": 8.23, "B2GP-PLYP-D3(BJ)": 8.46, "CCSD(T)": 8.41}, {"member": "Ru(allyl)Cl(CO)2", "ωB97M-V": 8.17, "PBE0-D3(BJ)": 8.15, "r²SCAN-D4": 8.16, "B2GP-PLYP-D3(BJ)": 8.38}, {"member": "Ru(allyl)Cl(CO)3", "ωB97M-V": 8.42, "PBE0-D3(BJ)": 8.48, "r²SCAN-D4": 8.52, "B2GP-PLYP-D3(BJ)": 8.68}], "agreement": {"margin": 0.05, "all methods": {"on_each_member's_sign": {"agree": 3, "disagree": 0}, "on_each_pair's_order": {"agree": 2, "disagree": 0, "too_close_to_tell": 1}}, "PBE0-D3(BJ) against ωB97M-V": {"on_each_member's_sign": {"agree": 3, "disagree": 0}, "on_each_pair's_order": {"agree": 2, "disagree": 0, "too_close_to_tell": 1}, "mean_difference": 0.02, "mean_absolute_difference_as_percent_of_the_mean_size": 0.4, "mean_absolute_difference_in_changes_between_members_as_percent_of_their_mean_size": 32.0}, "r²SCAN-D4 against ωB97M-V": {"on_each_member's_sign": {"agree": 3, "disagree": 0}, "on_each_pair's_order": {"agree": 2, "disagree": 0, "too_close_to_tell": 1}, "mean_difference": 0.0433, "mean_absolute_difference_as_percent_of_the_mean_size": 0.6, "mean_absolute_difference_in_changes_between_members_as_percent_of_their_mean_size": 44.0}, "B2GP-PLYP-D3(BJ) against ωB97M-V": {"on_each_member's_sign": {"agree": 3, "disagree": 0}, "on_each_pair's_order": {"agree": 2, "disagree": 0, "too_close_to_tell": 1}, "mean_difference": 0.247, "mean_absolute_difference_as_percent_of_the_mean_size": 3.0, "mean_absolute_difference_in_changes_between_members_as_percent_of_their_mean_size": 24.0}}}, {"quantity": "the adiabatic electron affinity, in eV", "methods_and_checks": ["Single points in PySCF, in a triple-zeta basis with diffuse functions (quadruple zeta for CCSD(T)), on ωB97X-D3(BJ) structures, with a shared spin–orbit shift and, unless the value is vertical, zero-point energy. A member may never have been made. Each ion has the lowest form that any start reached. Other isomers weren't searched for, and may lie lower. The check that follows covers only the members that are marked as within it. On 36 measured adiabatic electron affinities of transition metals' compounds (mostly oxides and carbonyls, with only two halides), ωB97M-V is off by a mean of 0.20 eV (9.8%), which passes the limit of 12% that was set beforehand, as do its trends."], "members": [{"member": "Ru(allyl)Cl(CO)", "ωB97M-V": 1.72, "PBE0-D3(BJ)": 1.65, "r²SCAN-D4": 1.6, "B2GP-PLYP-D3(BJ)": 1.59, "CCSD(T)": 1.6}, {"member": "Ru(allyl)Cl(CO)2", "ωB97M-V": 1.96, "PBE0-D3(BJ)": 2.01, "r²SCAN-D4": 2.08, "B2GP-PLYP-D3(BJ)": 2.03}, {"member": "Ru(allyl)Cl(CO)3", "note": "Ru(allyl)Cl(CO)3⁻ has 1 stretched or broken Ru–C bond (3.93 Å). So this value isn't comparable with an intact ion's.", "ωB97M-V": 1.05, "PBE0-D3(BJ)": 1.25, "r²SCAN-D4": 1.4, "B2GP-PLYP-D3(BJ)": 1.21}], "agreement": {"margin": 0.05, "all methods": {"on_each_member's_sign": {"agree": 3, "disagree": 0}, "on_each_pair's_order": {"agree": 3, "disagree": 0}}, "PBE0-D3(BJ) against ωB97M-V": {"on_each_member's_sign": {"agree": 3, "disagree": 0}, "on_each_pair's_order": {"agree": 3, "disagree": 0}, "mean_difference": 0.06, "mean_absolute_difference_as_percent_of_the_mean_size": 6.8, "mean_absolute_difference_in_changes_between_members_as_percent_of_their_mean_size": 29.7}, "r²SCAN-D4 against ωB97M-V": {"on_each_member's_sign": {"agree": 3, "disagree": 0}, "on_each_pair's_order": {"agree": 3, "disagree": 0}, "mean_difference": 0.117, "mean_absolute_difference_as_percent_of_the_mean_size": 12.5, "mean_absolute_difference_in_changes_between_members_as_percent_of_their_mean_size": 51.6}, "B2GP-PLYP-D3(BJ) against ωB97M-V": {"on_each_member's_sign": {"agree": 3, "disagree": 0}, "on_each_pair's_order": {"agree": 3, "disagree": 0}, "mean_difference": 0.0333, "mean_absolute_difference_as_percent_of_the_mean_size": 7.6, "mean_absolute_difference_in_changes_between_members_as_percent_of_their_mean_size": 31.9}}}, {"quantity": "the peak of the total cross section for ionisation by electrons, in Å²", "methods_and_checks": ["The binary-encounter-Bethe (BEB) model, on PySCF's Hartree–Fock orbitals with its threshold moved to DFT's ionisation energy, or on G₀W₀'s levels from ωB97X-D3(BJ). Both have core potentials beyond Ne. On 1 measured peak cross section of a transition metal's compound, BEB on Hartree–Fock's levels is off by 0.30 Å² (2.0%), but that is too few to judge."], "members": [{"member": "Ru(allyl)Cl(CO)", "BEB on Hartree–Fock's levels": 17.5, "BEB on G₀W₀'s levels": 20.4}, {"member": "Ru(allyl)Cl(CO)2", "BEB on Hartree–Fock's levels": 19.9, "BEB on G₀W₀'s levels": 23.5}, {"member": "Ru(allyl)Cl(CO)3", "BEB on Hartree–Fock's levels": 22.1, "BEB on G₀W₀'s levels": 26.2}], "agreement": {"BEB on G₀W₀'s levels against BEB on Hartree–Fock's levels": {"on_each_member's_sign": {"agree": 3, "disagree": 0}, "on_each_pair's_order": {"agree": 3, "disagree": 0}, "mean_difference": 3.53, "mean_absolute_difference_as_percent_of_the_mean_size": 17.8, "mean_absolute_difference_in_changes_between_members_as_percent_of_their_mean_size": 26.1}}}, {"quantity": "the mean static electronic polarisability, in Å³", "methods_and_checks": ["ωB97M-V without its VV10 term, in PySCF, with all electrons in x2c-TZVPPall and diffuse functions. The polarisability is the electronic part alone, from the dipole in small static fields. The check that follows covers only the members that are marked as within it. On 16 measured polarisabilities (of hydrides, halides, three metallocenes and OsO4), ωB97M-V is off by a mean of 0.31 Å³ (3.6%), which passes the limit of 6% that was set beforehand, as do its trends."], "members": [{"member": "Ru(allyl)Cl(CO)", "ωB97M-V": 14.9}, {"member": "Ru(allyl)Cl(CO)2", "ωB97M-V": 17.4}, {"member": "Ru(allyl)Cl(CO)3", "ωB97M-V": 19.1}]}]}